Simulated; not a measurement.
{"property": "hyperfine couplings of a paramagnetic defect, as ESR and ENDOR would see them", "host": "wurtzite AlN", "formula": "AlN", "defect": "Ca on a site of Al next to Ge on a site of Al", "symbol": "Ca_Al–Ge_Al", "charge": -1, "spin_S": "1/2", "method": "Every coupling is calculated by DFT, and not measured, in the plane-wave PAW program VASP 6.6.1 (a patched build), with the tensors as in Szász, Hornos, Marsman and Gali (Phys. Rev. B 88, 075202). Each is under its method's name: the screened hybrid HSE06; DD-PBE0, an unscreened hybrid with a share of 1/ε∞ = 0.236 of exact exchange (with ε∞ from r²SCAN in our DFT code); the meta-GGA r²SCAN; or the GGA PBEsol. With less exact exchange a trapped carrier tends to spread further. The cell has 160 sites, on r²SCAN's lattice from our DFT code, with the Γ point alone, a cutoff of 400 eV and the PAW files Al_GW, Ca_sv_GW, Ge_d_GW and N. The starting structure and the spin came from an earlier search over sites, shapes and spins, in r²SCAN and HSE06 in our DFT code. HSE06 relaxed it at that spin, aiming at forces under 0.05 eV/Å. Each method was then made self-consistent at that one structure and spin, from HSE06's orbitals. To show the one k-point's error, which is probably smaller in the hybrids, PBEsol was also run on a 2×2×2 Monkhorst–Pack mesh. The contact term includes VASP's perturbative term for the core's polarisation at N, which VASP finds with a GGA's potential in every method. It leaves out the frozen core's polarisation at Al, Ca and Ge. The calculation is scalar-relativistic, with no spin–orbit coupling, and so has no g shift and no orbital term. It has no vibrations either. Nuclear spins, moments and abundances are from EasySpin's table, after Stone (IAEA INDC(NDS)-0658 and 0650).", "lab_check": "For nuclei other than transition-metal guests' own, the method passed its check against 73 measured couplings of 45 centres: HSE06's median error in a coupling's size was 7%, with 65 within 30%. DD-PBE0's was 7%, r²SCAN's 10% and PBEsol's 19%. HSE06's median error in 16 measured quadrupole couplings' sizes was 8%, and 58 of 71 centres had the point group of their source's model. Signs weren't checked, and many of the measured values were read from abstracts or from others' tables. Another 8 measured centres have no finished calculation.", "known_error": "In tests in HSE06 on a few centres, the largest coupling of the atom with the most spin changed by up to 7% in a cell twice as large (5 centres, in SiC, AlN, Si₃N₄ and HfO₂), by up to 3% with a higher cutoff and finer grids (9 centres), and by under 1% when relaxed further (10). In the first two of those tests, weaker couplings changed by up to 11% and 6%. All of those were at the Γ point. For five more centres in smaller cells of InGaZnO₄, In₂O₃ and ZnO, three of them at a mean-value point, the higher cutoff and finer grids changed none by over 4%. In narrower gaps the spin reaches further, and the errors are larger: for Se⁺ in Si, in PBEsol, 512 sites on a mesh changed the nearest Si's coupling by about 20%, and a weaker one by over a factor of two. Each PAW file was tested on a few small radicals or free ions, against all-electron X2C in PySCF in the same functional, with the coupling's operator by our own code. Each isotope below has VASP's error in a for the worst test with s-like spin, and for the worst with pure p or d spin, whose a comes from polarisation alone, where there was such a test. Those errors are percentages of the all-electron HSE06 value, and a positive one lies on the side away from zero. With p or d spin, much of r²SCAN's and PBEsol's difference from HSE06 in a is this error in the core's treatment, so b and the atoms' spins compare the functionals more fairly. The field gradients weren't tested in that way. Quadrupole couplings of B, Zn, Ga, Ge and In may be somewhat off. Searching 61 defects again, with three times the random moves, found a lower state at 7 of their 183 stable charges (4%).", "definitions": "Couplings are for H = S·A·I, with the state's whole spin S, and include the sign of the isotope's magnetic moment. The isotropic part a is the contact term. The axial part b is half of the dipolar principal value of largest size, so an axial tensor has a + 2b along its axis and a − b across it. At g = 2, 28.0 MHz splits a line by 1 mT. Vzz is the electric field gradient's principal value of largest size, and η is |Vxx − Vyy|/|Vzz|. In the methods other than HSE06, b and Vzz are from the principal values whose axes lie nearest to HSE06's. An atom's spin is the net spin, in electrons, of all the space that is nearer to it than to any other atom, so a vacancy's is shared among its neighbours. The parts by angular momentum are those within its PAW sphere, which misses much of a diffuse orbital and can take in some of a neighbour's. Places are in Å from the defect's middle. They and the axes are in the Cartesian frame of the primitive cell below. A small v is a vacancy.", "notes": ["In the search this charge was never the lowest, at any Fermi level in the gap, so it would be seen only out of equilibrium, as after light or irradiation.", "The quadrupole coupling of Al may be somewhat too small, through its PAW file."], "structure_in_HSE06": {"in_words": "One Ca lies on a 4-fold site of Al, with 5 N at 2.19 to 2.96 Å. One Ge lies on a 4-fold site of Al, with 4 N at 1.88 to 2.01 Å. Those two atoms are 3.28 Å apart.", "atoms_as_element_x_y_z_spin": ["Ca -1.64 -0.02 -0.04 0.00", "Ge 1.64 0.02 0.04 0.29", "N 0.25 -1.02 -0.65 -0.01", "N 3.11 -1.06 -0.69 0.15", "N 1.34 1.87 -0.67 0.14", "N 1.38 -0.06 2.03 0.12", "N -1.71 2.07 -0.69 0.00", "N -3.47 -1.06 -0.67 0.00", "N -1.70 -0.03 2.19 0.00"]}, "spin_on_all_atoms_by_element": {"HSE06": {"Al": 0.18, "Ca": 0.0, "Ge": 0.29, "N": 0.53}, "DD-PBE0": {"Al": 0.18, "Ca": 0.0, "Ge": 0.28, "N": 0.53}, "r²SCAN": {"Al": 0.17, "Ca": 0.0, "Ge": 0.28, "N": 0.54}, "PBEsol": {"Al": 0.22, "Ca": 0.0, "Ge": 0.25, "N": 0.54}, "PBEsol on the mesh": {"Al": 0.19, "Ca": 0.0, "Ge": 0.27, "N": 0.54}}, "isotopes": {"⁷³Ge": {"I": "9/2", "γ/2π_MHz/T": -1.49, "Q_barn": -0.19, "natural_abundance_percent": 7.73, "tests_on_radicals": {"with s-like spin": {"all_electron_a_in_HSE06_MHz": -209, "VASP's_error_percent": {"HSE06": -3, "r²SCAN": -4, "PBEsol": 0}}, "with pure p spin": {"all_electron_a_in_HSE06_MHz": -60.2, "VASP's_error_percent": {"HSE06": -12, "r²SCAN": -18, "PBEsol": 1}}, "VASP's_error_in_b_in_HSE06_percent": -1}}, "⁴³Ca": {"I": "7/2", "γ/2π_MHz/T": -2.869, "Q_barn": -0.0408, "natural_abundance_percent": 0.135, "tests_on_radicals": {"with s-like spin": {"all_electron_a_in_HSE06_MHz": -299, "VASP's_error_percent": {"HSE06": 2, "r²SCAN": 3, "PBEsol": 3}}, "VASP's_error_in_b_in_HSE06_percent": -3}}, "¹⁴N": {"I": "1", "γ/2π_MHz/T": 3.078, "Q_barn": 0.02044, "natural_abundance_percent": 99.632, "tests_on_radicals": {"with s-like spin": {"all_electron_a_in_HSE06_MHz": 127, "VASP's_error_percent": {"HSE06": 2, "r²SCAN": 13, "PBEsol": 5}}, "with pure p spin": {"all_electron_a_in_HSE06_MHz": 26.2, "VASP's_error_percent": {"HSE06": 6, "r²SCAN": 67, "PBEsol": 22}}, "VASP's_error_in_b_in_HSE06_percent": 3}}, "²⁷Al": {"I": "5/2", "γ/2π_MHz/T": 11.103, "Q_barn": 0.1466, "natural_abundance_percent": 100.0, "tests_on_radicals": {"with s-like spin": {"all_electron_a_in_HSE06_MHz": 640, "VASP's_error_percent": {"HSE06": -1, "r²SCAN": -5, "PBEsol": 0}}, "with pure p spin": {"all_electron_a_in_HSE06_MHz": -118, "VASP's_error_percent": {"HSE06": 4, "r²SCAN": 11, "PBEsol": -4}}, "VASP's_error_in_b_in_HSE06_percent": 0}}}, "about_the_shells": "No symmetry was imposed on the runs. The approximate point group has those of the crystal's operations that keep the nearby atoms within 0.07 Å (0.2 Å in a flexible network, if its bonds match), and the main spins and their couplings within 15%, in HSE06 or on a mesh if one was run. Spins and tensors are averaged over it, since the supercell and its k-point often have less symmetry than the defect. Where they split like nuclei by more than that, the group found is too low. A shell is the nuclei of one element that lie about as far from the defect's middle and whose principal values match within about 5% of the largest, by symmetry or by chance. Its values are their mean, and its place, neighbours and axis are those of one of them. Only the defect's own atoms, those with the most spin and the most strongly coupled are given, and none that lies nearly as close to the defect's image in the next cell. The values are for one frozen structure, whose spin can be gathered on fewer atoms than ESR finds. A real centre that hops or tunnels between like distortions shows their average, and one on another of the host's sites may differ.", "approximate_point_group": "C1", "shells": [{"nucleus": "⁷³Ge", "count": 1, "role": "the defect's own and the one with the most spin in HSE06", "place_Å": "1.64 0.02 0.04", "neighbours": "4 N at 1.88 to 2.01 Å", "spin_on_each_atom": {"HSE06": 0.286, "DD-PBE0": 0.284, "r²SCAN": 0.281, "PBEsol": 0.246, "PBEsol on the mesh": 0.269}, "spin_in_its_sphere_in_HSE06": {"s": 0.127, "p": 0.055, "d": 0.014}, "isotropic_a_MHz": {"HSE06": -479, "DD-PBE0": -479, "r²SCAN": -476, "PBEsol": -450, "PBEsol on the mesh": -490}, "axial_b_MHz": {"HSE06": -10.2, "DD-PBE0": -10.1, "r²SCAN": -10.0, "PBEsol": -7.06, "PBEsol on the mesh": -7.81}, "principal_values_in_HSE06_MHz": [-500, -469, -469], "axis_of_b_in_HSE06": "0.78 0.52 0.35", "quadrupole_coupling_eQVzz/h_MHz": {"HSE06": 49.1, "DD-PBE0": 48.8, "r²SCAN": 46.6, "PBEsol": 38.1, "PBEsol on the mesh": 40.6}, "η_in_HSE06": 0.44}, {"nucleus": "⁴³Ca", "count": 1, "role": "the defect's own", "place_Å": "-1.64 -0.02 -0.04", "from_the_nearest_atom_with_the_most_spin_Å": 3.28, "neighbours": "5 N at 2.19 to 2.96 Å", "spin_on_each_atom": {"HSE06": 0.001, "DD-PBE0": 0.001, "r²SCAN": 0.001, "PBEsol": 0.002, "PBEsol on the mesh": 0.001}, "isotropic_a_MHz": {"HSE06": -0.04, "DD-PBE0": -0.04, "r²SCAN": -0.02, "PBEsol": -0.24, "PBEsol on the mesh": 0.0}, "axial_b_MHz": {"HSE06": -0.12, "DD-PBE0": -0.12, "r²SCAN": -0.12, "PBEsol": -0.12, "PBEsol on the mesh": -0.11}, "principal_values_in_HSE06_MHz": [-0.28, 0.11, 0.04], "axis_of_b_in_HSE06": "0.95 0.29 0.09", "quadrupole_coupling_eQVzz/h_MHz": {"HSE06": -1.22, "DD-PBE0": -1.22, "r²SCAN": -1.17, "PBEsol": -1.23, "PBEsol on the mesh": -1.18}, "η_in_HSE06": 0.64}, {"nucleus": "¹⁴N", "count": 1, "place_Å": "1.34 1.87 -0.67", "from_the_nearest_atom_with_the_most_spin_Å": 2.0, "neighbours": "3 Al at 1.88 to 1.90 Å and 1 Ge at 2.00 Å", "spin_on_each_atom": {"HSE06": 0.143, "DD-PBE0": 0.143, "r²SCAN": 0.145, "PBEsol": 0.13, "PBEsol on the mesh": 0.139}, "spin_in_its_sphere_in_HSE06": {"s": 0.024, "p": 0.083}, "isotropic_a_MHz": {"HSE06": 73.4, "DD-PBE0": 73.5, "r²SCAN": 76.5, "PBEsol": 69.6, "PBEsol on the mesh": 66.3}, "core's_part_of_a_in_HSE06_MHz": -5.09, "axial_b_MHz": {"HSE06": 6.22, "DD-PBE0": 6.25, "r²SCAN": 6.36, "PBEsol": 5.4, "PBEsol on the mesh": 5.95}, "principal_values_in_HSE06_MHz": [85.9, 67.3, 67.1], "axis_of_b_in_HSE06": "-0.41 0.78 -0.48", "quadrupole_coupling_eQVzz/h_MHz": {"HSE06": 1.45, "DD-PBE0": 1.45, "r²SCAN": 1.48, "PBEsol": 1.52, "PBEsol on the mesh": 1.39}, "η_in_HSE06": 0.2}, {"nucleus": "¹⁴N", "count": 1, "place_Å": "3.11 -1.06 -0.69", "from_the_nearest_atom_with_the_most_spin_Å": 1.97, "neighbours": "3 Al at 1.86 to 1.87 Å and 1 Ge at 1.97 Å", "spin_on_each_atom": {"HSE06": 0.154, "DD-PBE0": 0.154, "r²SCAN": 0.157, "PBEsol": 0.14, "PBEsol on the mesh": 0.149}, "spin_in_its_sphere_in_HSE06": {"s": 0.023, "p": 0.092}, "isotropic_a_MHz": {"HSE06": 69.9, "DD-PBE0": 69.8, "r²SCAN": 73.1, "PBEsol": 64.5, "PBEsol on the mesh": 63.0}, "core's_part_of_a_in_HSE06_MHz": -6.0, "axial_b_MHz": {"HSE06": 7.06, "DD-PBE0": 7.09, "r²SCAN": 7.22, "PBEsol": 6.15, "PBEsol on the mesh": 6.62}, "principal_values_in_HSE06_MHz": [84.0, 62.9, 62.7], "axis_of_b_in_HSE06": "-0.51 0.71 0.49", "quadrupole_coupling_eQVzz/h_MHz": {"HSE06": 1.22, "DD-PBE0": 1.22, "r²SCAN": 1.27, "PBEsol": 1.37, "PBEsol on the mesh": 1.21}, "η_in_HSE06": 0.67}, {"nucleus": "¹⁴N", "count": 1, "place_Å": "1.38 -0.06 2.03", "from_the_nearest_atom_with_the_most_spin_Å": 2.01, "neighbours": "3 Al at 1.87 to 1.89 Å and 1 Ge at 2.01 Å", "spin_on_each_atom": {"HSE06": 0.122, "DD-PBE0": 0.122, "r²SCAN": 0.124, "PBEsol": 0.113, "PBEsol on the mesh": 0.121}, "spin_in_its_sphere_in_HSE06": {"s": 0.022, "p": 0.067}, "isotropic_a_MHz": {"HSE06": 66.3, "DD-PBE0": 66.4, "r²SCAN": 68.8, "PBEsol": 64.7, "PBEsol on the mesh": 62.5}, "core's_part_of_a_in_HSE06_MHz": -4.0, "axial_b_MHz": {"HSE06": 5.11, "DD-PBE0": 5.13, "r²SCAN": 5.22, "PBEsol": 4.48, "PBEsol on the mesh": 4.95}, "principal_values_in_HSE06_MHz": [76.6, 61.4, 61.1], "axis_of_b_in_HSE06": "-0.35 -0.16 0.92", "quadrupole_coupling_eQVzz/h_MHz": {"HSE06": 1.46, "DD-PBE0": 1.46, "r²SCAN": 1.49, "PBEsol": 1.54, "PBEsol on the mesh": 1.39}, "η_in_HSE06": 0.31}, {"nucleus": "²⁷Al", "count": 1, "place_Å": "-0.17 -0.95 2.59", "from_the_nearest_atom_with_the_most_spin_Å": 3.27, "neighbours": "4 N at 1.83 to 1.90 Å", "spin_on_each_atom": {"HSE06": 0.016, "DD-PBE0": 0.016, "r²SCAN": 0.016, "PBEsol": 0.016, "PBEsol on the mesh": 0.017}, "spin_in_its_sphere_in_HSE06": {"s": 0.003, "p": 0.005, "d": 0.002}, "isotropic_a_MHz": {"HSE06": 26.4, "DD-PBE0": 26.6, "r²SCAN": 27.0, "PBEsol": 28.1, "PBEsol on the mesh": 22.8}, "axial_b_MHz": {"HSE06": 2.35, "DD-PBE0": 2.36, "r²SCAN": 2.34, "PBEsol": 2.07, "PBEsol on the mesh": 2.36}, "principal_values_in_HSE06_MHz": [31.1, 24.2, 24.0], "axis_of_b_in_HSE06": "0.85 0.51 0.12", "quadrupole_coupling_eQVzz/h_MHz": {"HSE06": -4.23, "DD-PBE0": -4.23, "r²SCAN": -4.07, "PBEsol": -4.06, "PBEsol on the mesh": -3.97}, "η_in_HSE06": 0.24}, {"nucleus": "²⁷Al", "count": 1, "place_Å": "-0.17 2.76 -0.01", "from_the_nearest_atom_with_the_most_spin_Å": 3.28, "neighbours": "4 N at 1.81 to 1.92 Å", "spin_on_each_atom": {"HSE06": 0.011, "DD-PBE0": 0.012, "r²SCAN": 0.011, "PBEsol": 0.012, "PBEsol on the mesh": 0.012}, "spin_in_its_sphere_in_HSE06": {"s": 0.002, "p": 0.003, "d": 0.002}, "isotropic_a_MHz": {"PBEsol": 19.6, "PBEsol on the mesh": 12.8}, "axial_b_MHz": {"HSE06": 1.62, "DD-PBE0": 1.63, "r²SCAN": 1.64, "PBEsol": 1.46, "PBEsol on the mesh": 1.61}, "principal_values_in_HSE06_MHz": [18.8, 14.1, 13.7], "axis_of_b_in_HSE06": "-0.67 0.08 0.74", "quadrupole_coupling_eQVzz/h_MHz": {"HSE06": -4.88, "DD-PBE0": -4.88, "r²SCAN": -4.74, "PBEsol": -4.75, "PBEsol on the mesh": -4.62}, "η_in_HSE06": 0.75}, {"nucleus": "²⁷Al", "count": 1, "place_Å": "6.07 -0.92 2.49", "from_the_nearest_atom_with_the_most_spin_Å": 5.15, "neighbours": "4 N at 1.88 to 1.90 Å", "spin_on_each_atom": {"HSE06": 0.004, "DD-PBE0": 0.004, "r²SCAN": 0.004, "PBEsol": 0.004, "PBEsol on the mesh": 0.003}, "spin_in_its_sphere_in_HSE06": {"s": 0.002, "p": 0.001}, "isotropic_a_MHz": {"PBEsol": 16.8, "PBEsol on the mesh": 11.8}, "axial_b_MHz": {"HSE06": 0.54, "DD-PBE0": 0.54, "r²SCAN": 0.54, "PBEsol": 0.4, "PBEsol on the mesh": 0.5}, "principal_values_in_HSE06_MHz": [15.6, 14.1, 14.0], "axis_of_b_in_HSE06": "0.79 -0.59 0.15", "quadrupole_coupling_eQVzz/h_MHz": {"HSE06": 1.89, "DD-PBE0": 1.89, "r²SCAN": 1.85, "PBEsol": 1.76, "PBEsol on the mesh": 1.77}, "η_in_HSE06": 0.63}], "agreement_between_methods": {"about": "Each is against HSE06. The overlap is 1 − Σ|s − s′|/Σ(|s| + |s′|) over all atoms, and is 1 where their spins are the same. The counts and the mean are over the shells above that have a principal value of 5 MHz or more in HSE06, and the mean is of the changes' sizes, in the principal value whose axis lies nearest to that of HSE06's largest. DD-PBE0 has nearly HSE06's share of exact exchange in this host, so their agreement is little test.", "DD-PBE0": {"overlap_of_the_atoms'_spins": 1.0, "shells_with_the_same_sign_of_a": "7 of 7", "same_strongest_shell": true, "mean_change_in_the_largest_principal_value_percent": 0}, "r²SCAN": {"overlap_of_the_atoms'_spins": 0.98, "shells_with_the_same_sign_of_a": "7 of 7", "same_strongest_shell": true, "mean_change_in_the_largest_principal_value_percent": 3}, "PBEsol": {"overlap_of_the_atoms'_spins": 0.9, "shells_with_the_same_sign_of_a": "7 of 7", "same_strongest_shell": true, "mean_change_in_the_largest_principal_value_percent": 9}}, "host_crystal": {"space_group": "P6_3mc", "primitive_cell_Å": ["3.1071 0.0000 0.0000", "-1.5536 2.6908 0.0000", "0.0000 0.0000 4.9789"], "supercell_matrix": [[-4, 0, 0], [1, -2, 2], [2, 5, 0]], "nearest_image_Å": 12.4}, "run_times": ["a rough start in PBEsol or PBEsol+U, an HSE06 relaxation, and the couplings in HSE06 and then in the three other methods, and in PBEsol on a mesh, in VASP (160 atoms): 3,229 s on 16 vCPUs (AMD EPYC)."]}